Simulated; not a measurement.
{"formula": "LaBSe3", "space_group": "Pna2_1", "property": "dielectric response", "method": {"name": "r²SCAN perturbation theory, at 0 K", "program": "dft", "known_error": "In our tests against measurements, in r²SCAN, electronic permittivities of main-group and closed-shell compounds were typically 4% too high (65 crystals), and static ones under 20 were 4% off (85, mostly measured at room temperature)."}, "notes": ["The indices and the reflectance, at normal incidence, hold well below the gap and above the vibrations, and the polarisability is by Clausius and Mossotti's relation. A single permittivity is a mean over directions, and the single index and the reflectance follow from the mean electronic permittivity. The principal indices are listed lowest first, and the birefringence is their spread.", "Tensors have x along a and y in the plane of a and b, and a Born tensor is that of the atom at its site's listed position, with a row for each direction of the field. An element's sites are numbered in the structure's order.", "The listed frequencies are harmonic, at Γ and transverse, with each degenerate set given once. Stability away from Γ wasn't calculated.", "The static permittivity is for a cell that keeps its shape, so it leaves out any part from a piezoelectric strain.", "The remaining notes are on the crystal's structure and ground state.", "The gap in r²SCAN is typically 20 to 30% too narrow, by our tests."], "caution": "Some of these results are doubtful; see the notes after them.", "structure": {"cell": {"a": 8.108, "b": 6.341, "c": 9.466}, "sites": [["La", "4a", 0.1146, 0.0724, 0], ["B", "4a", 0.1463, 0.5983, 0.1705], ["Se", "4a", 0.0001, 0.5964, 0.0085], ["Se", "4a", 0.175, 0.8422, 0.2949], ["Se", "4a", 0.2013, 0.8634, 0.703]], "relaxed_in": "r²SCAN", "starting_structure": "a calculated one from the Open Quantum Materials Database"}, "values": {"static_permittivity": 15.9, "electronic_permittivity": 6.93, "ionic_permittivity": 8.97, "refractive_index": 2.63, "principal_refractive_indices": [2.553, 2.662, 2.68], "birefringence": 0.127, "reflectance_below_the_gap": 0.202, "electronic_polarisability_Å3_per_formula_unit": 19.3, "static_permittivity_tensor": [[13.6, 0, 0], [0, 20.3, 0], [0, 0, 13.8]], "electronic_permittivity_tensor": [[6.52, 0, 0], [0, 7.18, 0], [0, 0, 7.09]], "born_charges_e": [{"site": "La", "mean": 4.25, "tensor": [[3.95, -0.02, -0.42], [-0.04, 4.36, -0.49], [0.21, -0.28, 4.44]]}, {"site": "B", "mean": 1.53, "tensor": [[1.18, -1.02, 1.03], [-0.78, 1.77, 0.64], [0.94, 0.99, 1.63]]}, {"site": "Se1", "mean": -1.94, "tensor": [[-2.01, -0.27, -0.82], [-0.27, -2.31, -0.07], [-0.87, -0.11, -1.51]]}, {"site": "Se2", "mean": -1.96, "tensor": [[-1.23, 0.61, 0.09], [0.56, -1.96, -0.13], [-0.14, -0.26, -2.69]]}, {"site": "Se3", "mean": -1.88, "tensor": [[-1.89, -0.4, 0.05], [-0.39, -1.86, -0.71], [0.26, -0.71, -1.88]]}], "infrared_active_frequencies_cm-1": [59, 59, 61, 68, 73, 75, 83, 87, 88, 92, 94, 94, 96, 100, 104, 107, 113, 115, 115, 121, 123, 135, 136, 141, 158, 165, 167, 180, 185, 188, 258, 258, 260, 362, 365, 369, 702, 705, 708, 743, 755, 763], "permittivity_that_each_adds": [0.01, 0.0, 2.51, 0.01, 0.03, 0.0, 0.05, 0.27, 0.56, 0.45, 0.0, 0.29, 0.18, 0.06, 0.79, 0.64, 0.42, 0.09, 0.28, 0.32, 0.18, 0.0, 0.71, 0.0, 0.37, 0.0, 0.08, 0.23, 0.07, 0.01, 0.0, 0.01, 0.0, 0.0, 0.0, 0.0, 0.12, 0.02, 0.04, 0.1, 0.05, 0.0], "other_optical_frequencies_cm-1": [63, 67, 76, 83, 99, 103, 104, 112, 131, 154, 194, 256, 367, 712, 752], "highest_polar_longitudinal_frequency_cm-1": 765}, "ground_state": {"method": "r²SCAN", "program": "dft", "energy_above_hull_meV_per_atom": 39, "magnetic_order": "none"}, "notes_on_the_results": {"notes": ["The k-mesh may be coarse for the vibrations. It wasn't refined further, since a small error in their forces would change the static permittivity by under 4%.", "Of the 8.97 that the ions add to the mean permittivity, 2.51 comes from the vibration at 61 cm⁻¹ (kinetic energy 69% Se and 30% La) and 0.79 from that at 104 cm⁻¹ (61% Se and 37% La). The polar vibrations' mean frequency, weighted by what each adds and taken over inverse squares, is 87 cm⁻¹.", "The lowest optical vibration's kinetic energy is 57% La and 41% Se, and the highest one's 93% B."]}, "run_times": {"this_property": ["r²SCAN DFPT Γ-point phonons, permittivity and Born charges with their ground state (20 atoms, 36 k-points, further k-points of its own for the field's response): 93 s on 16 vCPUs (AMD EPYC)."]}}